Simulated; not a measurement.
{"property": "adsorption energy", "adsorbate": "HfCl4", "adsorbate_name": "hafnium tetrachloride", "adsorbate_formula": "Cl4Hf", "surface": "bare rutile GeO₂(110)", "series": ["Adsorption of the compounds MCl4 on bare rutile GeO₂(110), changing the central atom M", "Adsorption of HfCl4 on the bare (110) faces of rutile oxides, changing the metal"], "definition": "The energy of the slab with one adsorbate, less those of the relaxed clean slab and the free adsorbate, so that a negative one means binding. It has no zero-point, thermal or spin–orbit term.", "method": "Plane-wave PAW DFT, with a dipole correction and Gaussian smearing of 0.01 eV, extrapolated to none. r²SCAN+rVV10 relaxed the slabs at a cutoff of 570 eV with the Γ point. rev-vdW-DF2, RPBE-D3, HSE06-D3 and ωB97M-V are self-consistent single points on those structures, at 510 eV (570 for ωB97M-V). D3 is the dftd3 library's, with zero damping for RPBE and Becke–Johnson damping for HSE06. The free adsorbate is in a box, at Γ. The DFT code's cutoffs are the middle of a smooth edge, and its single points have its search for lower electronic states. The slab's runs have no spin, and that with the adsorbate was tested for a magnetic state.", "slab": "The slab was cut from the bulk crystal, with 4 trilayers, of which the lowest 2 are held. Its back is bare and relaxed. Its cell has 96 O and 48 Ge, and one adsorbate on one side, which is 0.93 per nm².", "search": "The learned potential PET-MAD with D3 and another learned potential proposed poses from 208 starts and 48 further moves. DFT took a few steps in 10 trials, and went on to relax 5. The search was for the whole molecule, and didn't look for its reactions, whose products may lie much lower. Starts were put in contact, so a barrier may lie between the gas and a structure here.", "known_errors": "Against 25 measured energies of small molecules on bare MgO, TiO₂ and ZnO, r²SCAN+rVV10 passed our check. It missed them by 0.12 eV on average (20% of their mean), always binding too strongly, and changes between like cases by 0.08 eV (23%). The other methods' errors in the energies were 9% in rev-vdW-DF2, 17% in RPBE-D3, 24% in HSE06-D3 and 19% in ωB97M-V. None of those adsorbates had Cl or Hf, so this case counts as unchecked. In 76 adsorptions of molecules on silicon and, less often, its oxide and nitride, mostly weak ones, the mean differences from our values corrected to CCSD(T) were 8% (0.05 eV) for r²SCAN+rVV10, 10% for rev-vdW-DF2, 12% for ωB97M-V, 15% for RPBE-D3 and 17% for HSE06-D3. In 70 random cases, two searches that were at least as thorough as this one differed by over 0.05 eV in five (by up to 1.2 eV, or about 50%), and in a sixth only one of them found a minimum with the molecule whole. So a lower structure is missed in a few per cent or more. In 25 cases, 1.3 to 2 times the area moved the energy by 0.02 eV on average (1%), and 0.19 at most. In 27 cases on nine crystalline faces, a slab half as thick again moved it by 0.01 eV on average (1%) and 0.08 at most, but on rutile TiO₂(110) the thickness moved it by up to 0.3 eV (12%).", "notes": ["Binding on this face changes with the number of layers. On the bare slab, split water is bound about 0.1 eV (7%) more weakly than with five or six."], "adsorption_energy_eV": {"r²SCAN+rVV10": -2.31, "rev-vdW-DF2": -1.83, "RPBE-D3": -1.54, "HSE06-D3": -2.48, "ωB97M-V": -2.5}, "agreement": "The 5 functionals agree on the sign. They span 0.96 eV, or 42% of r²SCAN+rVV10's value.", "log10_of_the_desorption_rate_per_s": {"about": "Only an estimate, which takes the binding energy for the barrier. Its prefactor of 1e16 per second is assumed, and could be off by two or three powers of ten. Each 0.1 eV of error in the energy is about another, and r²SCAN+rVV10 mostly binds too strongly, so the true rate is probably higher, and may lie outside the range. A reaction may come first.", "150 °C": {"r²SCAN+rVV10": -12, "range_over_the_functionals": [-14, -2]}, "300 °C": {"r²SCAN+rVV10": -4, "range_over_the_functionals": [-6, 2]}}, "in_r²SCAN+rVV10": {"geometry": {"about": "A bond here is a distance within 0.4 Å of the sum of two covalent radii, or 0.3 Å with H.", "binding": "Its Hf is bonded to 2 O of the surface; 2 of its Cl are each bonded to 1 Ge of the surface.", "bonds_to_the_surface": {"adsorbate Hf (which had bonds to 4 Cl) to surface O (which had bonds to 2 Ge)": {"ang": [2.13, 2.13], "bond_index_ICOBI": [0.53, 0.53]}, "adsorbate Cl (which had bonds to 1 Hf) to surface Ge (which had bonds to 5 O)": {"ang": [2.36, 2.36], "bond_index_ICOBI": [0.54, 0.54]}}, "height_of_its_lowest_Cl_over_the_outermost_O_ang": 1.09, "its_most_changed_bonds_free_and_adsorbed_ang": {"Hf–Cl": [[2.3, 2.626], [2.3, 2.626], [2.3, 2.365], [2.3, 2.338]]}, "largest_move_in_the_slab_but_for_H_ang": {"Ge": 0.3}, "shortest_distance_to_its_periodic_images_ang": 7.36}, "parts_of_the_energy_eV": {"straining_the_slab": 2.09, "straining_the_adsorbate": 3.3, "joining_the_two_in_those_shapes": -7.7}, "rVV10's_term_within_the_whole_eV": -0.68, "bader_charges_e": {"net_on_the_adsorbate's_atoms": 0.18, "at_its_closest_bonds_before_and_after": {"adsorbate Hf (which had bonds to 4 Cl)": [2.39, 2.56], "surface O (which had bonds to 2 Ge)": [-1.23, -1.3], "adsorbate Cl (which had bonds to 1 Hf)": [-0.6, -0.58], "surface Ge (which had bonds to 5 O)": [2.53, 2.5]}}, "dipole_of_the_free_adsorbate_debye": 0.01, "shift_of_the_vacuum_level_on_adsorption_eV": 0.43, "vibrations": {"about": "Harmonic and unscaled. The slab is fixed but for atoms bonded to the adsorbate (unless 6.5 or more times as heavy as their partner), so some modes are partly the slab's. The zero-point change is with all of it fixed. The adsorbed list has only modes with over 12% of their kinetic energy on the adsorbate, so it may lack the Hf–O stretching against the surface, in which mostly the slab's lighter atom moves. Modes against the surface are rough, and those under 100 cm⁻¹ aren't listed.", "free_per_cm": [398, 396, 396, 383, 103, 103, 103, 103, 103], "adsorbed_per_cm": [371, 333, 300, 278, 253, 227, 219, 192, 171, 167, 141, 125, 118], "change_of_zero_point_energy_on_adsorption_eV": 0.04}, "other_relaxed_structures": [{"binding": "It is split into Cl3Hf (bonded to the surface's O) and Cl (bonded to the surface's Ge). Within the adsorbate 1 Hf–Cl bond opened.", "energy_from_the_same_zero_eV": -2.25}], "structure": {"about": "In Å, from the slab's nearest atom, with z along the outward normal.", "cell_ang": [[10.619, 0.0, 0.0], [3.333, 10.083, 0.0], [0.0, 0.0, 33.0]], "adsorbate": ["Hf -0.66 -1.40 1.47", "Cl -0.21 -2.02 3.68", "Cl 1.84 -2.12 1.12", "Cl -0.76 -4.00 1.12", "Cl -1.96 0.40 2.30"], "nearest_atoms_of_the_slab": ["O 0.00 0.00 0.00", "O -2.19 -1.58 0.00", "Ge 1.84 -2.38 -1.22", "Ge -0.52 -4.08 -1.22", "O 2.34 -0.56 -1.27", "O -2.40 -3.98 -1.27", "O -0.04 -2.25 -1.24", "Ge -1.17 -0.70 -1.31", "O 3.72 -2.46 -1.15", "O -1.03 -5.89 -1.15", "O 1.34 -4.17 -1.17", "O 3.65 -4.90 0.05", "O 1.32 -6.59 0.05", "O -2.28 0.84 -1.17", "Ge 4.18 -0.71 -1.44", "Ge -2.83 -5.78 -1.44", "Ge 1.23 0.97 -1.07", "Ge -3.50 -2.45 -1.07"]}}, "orbital_levels_from_the_vacuum_eV": {"about": "A thin slab's edges differ from a thick crystal's, and may be those of either face. An empty level within 1.2 eV of the vacuum is left out.", "r²SCAN+rVV10": {"clean_slab_over_the_whole_zone": {"highest_filled": -8.26, "lowest_empty": -5.97}, "free_adsorbate": {"highest_filled": -8.66, "lowest_empty": -2.77}, "with_the_adsorbate_on_the_mesh": {"highest_filled": -8.18, "lowest_empty": -6.34, "shares_of_those_on_the_adsorbate": [0.96, 0.01]}}, "HSE06": {"clean_slab_over_the_whole_zone": {"highest_filled": -9.12, "lowest_empty": -5.63}, "free_adsorbate": {"highest_filled": -9.29, "lowest_empty": -2.47}, "with_the_adsorbate_on_the_mesh": {"highest_filled": -8.78, "lowest_empty": -6.03, "shares_of_those_on_the_adsorbate": [0.97, 0.01]}}}, "runs_below": "They are those on the slab with its adsorbate, and any that ran out of memory. The references' had like inputs, and are left out with their warnings. The first steps were stopped after six on purpose, which the DFT code can call a failure.", "run_times": ["relaxations with a learned potential, and not DFT (149 atoms): 30 s on one shared H100.", "search for poses with the learned potential PET-MAD-S 1.6.0 and D3 (149 atoms): 1,531 s on 16 vCPUs (Intel Xeon).", "r²SCAN+rVV10 first steps from several poses in the DFT code, 3 runs (149 atoms): 198 to 480 s each on 8 vCPUs (AMD EPYC).", "r²SCAN+rVV10 relaxation, 4 runs (149 atoms): 126 to 425 s each on 8 vCPUs (AMD EPYC, Intel Xeon).", "r²SCAN+rVV10 forces at displaced structures, for vibrations, in the DFT code (149 atoms): 2,654 s on 8 vCPUs (AMD EPYC).", "r²SCAN+rVV10 single point, 2 runs (149 atoms): 211 to 475 s each on 8 vCPUs (AMD EPYC).", "rev-vdW-DF2 and RPBE single points (149 atoms): 64 s on 8 vCPUs (AMD EPYC).", "HSE06 single point (149 atoms): 18 s on one H200.", "ωB97M-V single point (149 atoms): 24 s on one H200."]}